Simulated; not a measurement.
{"formula": "TiIrPtZn", "space_group": "I-4m2", "property": "Mössbauer parameters", "of": {"nucleus": "193Ir"}, "method": {"name": "r²SCAN", "program": "dft", "known_error": "These runs use's own PAW data, which differ from the ground state's."}, "notes": ["Spin–orbit coupling is left out, which can move the gradients at and beside Ir and Pt. In our tests it moved some heavy elements' by next to nothing, and Bi's in Bi₂Se₃ by over half."], "values": {"sites": {"Ir": {"isomer_shift_mm_per_s": 0.26, "quadrupole_splitting_mm_per_s": 1.65, "Vzz_1e21_V_per_m2": 10.7, "asymmetry": 0, "Vzz_axis": "along c"}}}, "structure": {"cell": {"a": 4.038, "c": 7.059}, "sites": [["Ti", "2a", 0, 0, 0], ["Ir", "2c", 0, 0.5, 0.25], ["Pt", "2d", 0, 0.5, 0.75], ["Zn", "2b", 0, 0, 0.5]], "relaxed_in": "r²SCAN", "starting_structure": "a calculated one from the Alexandria database"}, "ground_state": {"method": "r²SCAN", "program": "dft", "energy_above_hull_meV_per_atom": 4, "magnetic_order": "none"}, "notes_on_the_results": {"notes": ["The parameters are for atoms at rest. Velocities are for the γ ray of 73 keV. The splitting has the sign of eQVzz, for the ground level's tabulated quadrupole moment Q of +751 mb (Stone, IAEA, INDC(NDS)-0833, 2021).", "By Löwdin's projections in the DFT code, Ir's d orbitals hold 8.21 electrons, and dxy + dx²−y² − (dxz + dyz)/2 − dz² is −0.08, with z along the axis of Vzz. These counts move charge from anions to cations, so they compare only between sites with like neighbours, and to about 0.03 electron. A positive imbalance makes Vzz more positive, but uneven p orbitals, which aren't counted, often outweigh it.", "The isomer shift is against Ir metal, from the density at the nucleus by a straight line that is fitted to the measured shifts of 7 sites. So few sites make the known error itself unsure, and five of them are complex ions, which we calculated in salts of our own choice."]}, "run_times": {"this_property": ["r²SCAN single point with electric field gradients (4 atoms, 18,000 k-points): 2.9 min on 4 vCPUs (Intel Xeon).", "r²SCAN single point with electric field gradients on a coarser k-mesh as a check (4 atoms, 6,400 k-points): 69 s on 4 vCPUs (Intel Xeon).", "r²SCAN single point (4 atoms, 3,888 k-points): 34 s on 4 vCPUs (AMD EPYC).", "Together these used 18 vCPU-minutes."]}}